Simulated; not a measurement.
{"formula": "Na2SrPuF8", "space_group": "I-4m2", "property": "orbital make-up of the electronic states", "method": {"name": "r²SCAN+U (U = 1 eV on Pu), with Löwdin's projections of the states", "program": "dft", "known_error": "We haven't tested it with a U on an f shell, and without a U another choice of orbitals often changes a share by 10 to 60% of itself, and typically moves a centre by 0.1 eV, or by 0.3 for an early metal's d and 0.7 for a metal's p."}, "notes": ["The DFT code projects the states on free atoms' orbitals, made orthogonal by Löwdin's method, and our own script averages over energy, so counts and shares are approximate.", "A shell's centre is the mean energy of the middle 80% of its filled states, over all its element's atoms, and its marks are the means around their 10% and 90% points. Its count includes its share of the bonds, so a formally empty shell has one too.", "What a shell has below the lowest energy that is counted, as in the 2s bands of N, O and F, is left out, so its count can be short.", "Energies are from the valence-band top, and states are counted down to −12 eV. A shell may have gaps between its marks, so its centre is a mean and needn't be a level. Weight in a distant band can pull a mark far out, and the centre too.", "The U lowers the filled states of the shell that it acts on and raises the empty ones, so these figures depend on its size.", "In reality the 5f states of Pu are much changed by spin–orbit coupling and by correlation, which are left out, so their figures are only a rough guide.", "The shares of the highest filled and the lowest empty state are means over any states that are degenerate with them. Those within 0.3 eV can differ, since a flatter band nearby can outweigh that state.", "The rest of the states lies in shells that aren't named, such as most elements' outer s, or in no orbital, as between the atoms. Most metals' empty p shells aren't projected on, so their neighbours' counts and shares take in part of that weight.", "The empty d shell of Sr is projected on for the shares, and not for the counts.", "The d shells of Sr and Pu are wide enough to take in part of the neighbours' states, so their weight in the filled states can be too high.", "The remaining notes are on the crystal's structure and ground state.", "r²SCAN+U can choose the wrong magnetic order, or give one to a crystal that really has none."], "caution": "The crystal's structure or ground state is in some doubt; see the notes after the results.", "values": {"filled_shells": {"Pu 6d": {"electrons_per_atom": 1.1, "centre_eV": -3.56, "lower_mark_eV": -3.9, "upper_mark_eV": -3.1}, "Pu 5f": {"electrons_per_atom": 4.6, "centre_eV": -1.08, "lower_mark_eV": -3.1, "upper_mark_eV": -0.1}, "F 2p": {"electrons_per_atom": 5.6, "centre_eV": -2.52, "lower_mark_eV": -3.7, "upper_mark_eV": -1.5}}, "shares_within_0.3_eV_of_the_valence_band_top_percent": {"Pu 5f": 69, "F 2p": 29, "the rest": 3}, "shares_within_0.3_eV_of_the_conduction_band_bottom_percent": {"Pu 5f": 92, "F 2p": 6, "the rest": 2}, "shares_of_the_highest_filled_state_percent": {"Pu 5f": 65, "F 2p": 32, "the rest": 2}, "shares_of_the_lowest_empty_state_percent": {"Pu 5f": 93, "F 2p": 5, "the rest": 2}, "other_spins_edge_below_the_valence_band_top_eV": 1.23, "other_spins_edge_above_the_conduction_band_bottom_eV": 1.0, "top_and_bottom_have_opposite_spins": false}, "structure": {"cell": {"a": 5.538, "c": 11.162}, "sites": [["Na", "2a", 0, 0, 0], ["Na", "2c", 0, 0.5, 0.25], ["Sr", "2b", 0, 0, 0.5], ["Pu", "2d", 0, 0.5, 0.75], ["F", "16j", 0.2348, 0.2621, 0.8677]], "relaxed_in": "r²SCAN+U (U = 1 eV on Pu)", "starting_structure": "a calculated one from the Alexandria database"}, "ground_state": {"method": "r²SCAN+U", "program": "dft", "energy_above_hull_meV_per_atom": 1, "magnetic_order": "ferromagnetic", "kind_of_order_is_decided_in_this_method": false}, "notes_on_the_results": {"notes": ["The remaining notes are on the crystal's structure and ground state.", "The ground state's moments on plutonium are the spins alone, without the orbital moments that spin–orbit coupling brings. The real moments on plutonium, and their order, may be quite different, or they may vanish.", "The magnetic order is undecided, since the lowest states are too close to rank with confidence.", "An order of the f orbitals shifts atoms by up to 0.03 Å, which is averaged out in the structure that is given.", "The electrons with a U may settle in several states, and this is the lowest that a search found in this cell."]}, "run_times": {"this_property": ["r²SCAN+U single point with density of states, 2 runs (12 atoms, 5×5×5 k-mesh, 1,210-point k-mesh for the density of states, spin-polarised): 1.7 to 2.2 min each on 16 vCPUs (Intel Xeon).", "Of these, the runs added for the analysis of the shells (methods run: r²SCAN+U) used 27 vCPU-minutes.", "Of these, the runs added for the analysis of the band edges (methods run: r²SCAN+U) used 35 vCPU-minutes.", "A calculation may also rest on runs that weren't added for it."]}}